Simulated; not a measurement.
{"formula": "K4AgF5", "space_group": "I4/m", "property": "band gap", "method": {"name": "HSE06, without phonons or spin–orbit coupling, but for the values that name the coupling", "program": "dft"}, "notes": ["Coordinates of k are in the reciprocal axes of the conventional cell."], "structure": {"cell": {"a": 8.242, "c": 5.258}, "sites": [["K", "8h", 0.2037, 0.4009, 0], ["Ag", "2a", 0, 0, 0], ["F", "2b", 0, 0, 0.5], ["F", "8h", 0.0931, 0.7122, 0]], "relaxed_in": "r²SCAN", "starting_structure": "a calculated one from the Alexandria database"}, "values": {"band_gap_eV": 4.79, "gap_type": "indirect", "valence_top_at": "zone-boundary point k = (0.5, 0.5, 0.5)", "conduction_bottom_at": "Γ", "least_direct_gap_eV": 4.91, "least_direct_gap_at": "Γ", "band_gap_with_spin_orbit_eV": 4.74}, "ground_state": {"method": "r²SCAN", "program": "dft", "energy_above_hull_meV_per_atom": 19, "band_gap_eV": 3.33, "magnetic_order": "none"}, "notes_on_the_results": {"notes": ["The gap with spin–orbit coupling is HSE06's, less the 0.05 eV that the coupling takes from the gap in r²SCAN on this structure."], "on_the_method": {"known_error": "In our tests on ten ionic halides to which it gave 4 to 6 eV, HSE06 was 1.1 to 2.6 eV narrower than the measured band gap."}}, "run_times": {"this_property": ["HSE06 single point with band energies (10 atoms, 45 k-points, bands at 4 k-points): 9 s on 16 vCPUs (Intel Xeon).", "r²SCAN+SOC single point with band energies (10 atoms, 48 k-points, with a search for the band edges over many further k-points): 9 s on 16 vCPUs (Intel Xeon).", "Together these used 4.8 vCPU-minutes.", "Of these, the runs added for a study of the band edges with spin–orbit coupling (methods run: r²SCAN+SOC) used 2.4 vCPU-minutes.", "A calculation may also rest on runs that weren't added for it."]}}